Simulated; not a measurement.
{"formula": "Tl3Ce3InS8", "space_group": "R-3m", "property": "magnetic ground state among collinear orders", "method": {"name": "r²SCAN+rVV10", "program": "dft", "known_error": "On compounds of Ce, Yb and the actinides in our tests, it told rightly whether a magnet has a net moment or is an antiferromagnet in 29 of 41, and gave moments to 30 of 43 that have no magnetic order. Its competing phases and elements may have used any of our builds. Put on one zero, their energies agreed within 0.13 meV per atom in nine of ten, but about one magnetic run in fifty ended in another state."}, "notes": ["The moments are spins alone, and a site's is that within a sphere whose radius is about 0.4 of its atom's shortest bond.", "The values with spin–orbit coupling rest on a further run, with no atom moved and the spins started along c. All the others leave it out. A small change in Ce's spin doesn't show that the coupling matters little.", "The polarisation is averaged over about 0.1 eV.", "r²SCAN leaves the 4f electron of trivalent Ce at the Fermi level, which can make an insulator a metal. A partly filled 4f shell has several states in r²SCAN, and a calculation can end in one that is up to 0.1 eV per atom above the lowest.", "r²SCAN+rVV10 can give a metal moments that are too large, or that the real one lacks, and can choose the wrong order.", "The moment on Ce is the spin alone, without the orbital moment, which opposes the spin and is usually larger."], "caution": "Some of these results are doubtful; see the notes after them.", "values": {"magnetic_order": "ferrimagnetic", "kind_of_order_is_decided_in_this_method": false, "net_moment_μB_per_formula_unit": 0.67, "magnetisation_T": 0.018, "site_moments_μB": {"Ce": [0.71, -0.72]}, "spin_polarisation_at_fermi_level_percent": 32, "with_spin_orbit": {"sizes_of_spin_moments_μB": {"Ce": 0.7}, "net_spin_moment_μB_per_formula_unit": 0.66}, "without_it_on_the_same_k_points": {"sizes_of_spin_moments_μB": {"Ce": 0.71}, "net_spin_moment_μB_per_formula_unit": 0.67}, "list_of_orders": [{"order": "spins opposed in 2/3 of the Ce–Ce pairs at 4.06 Å, 1/3 at 7.03 Å and 1/3 at 7.82 Å", "energy_meV_per_magnetic_atom": -75}, {"order": "the ground state's order (spins opposed in 2/3 of the Ce–Ce pairs at 4.06 Å, 2/3 at 7.03 Å and 2/3 at 7.82 Å)", "energy_meV_per_magnetic_atom": -75}, {"order": "parallel spins", "energy_meV_per_magnetic_atom": 0}, {"order": "spins opposed in none of the Ce–Ce pairs at 4.06 Å, none at 7.03 Å and all at 7.82 Å", "energy_meV_per_magnetic_atom": 0.1}]}, "structure": {"cell": {"a": 8.117, "c": 22.392}, "sites": [["Tl", "9d", 0.5, 0, 0.5], ["Ce", "9e", 0.5, 0, 0], ["In", "3a", 0, 0, 0], ["S", "6c", 0, 0, 0.265], ["S", "18h", 0.1599, 0.8401, 0.0658]], "relaxed_in": "r²SCAN+rVV10", "starting_structure": "a calculated one from the Alexandria database"}, "ground_state": {"method": "r²SCAN+rVV10", "program": "dft", "energy_above_hull_meV_per_atom": 72}, "notes_on_the_results": {"notes": ["By their coarse meshes of k-points, the list's energies can be several meV off.", "The magnetic order is undecided, since the lowest states are too close to rank with confidence. One of them has opposed spins and no net moment, and the values are for another. Spins are opposed in 2/3 of the Ce–Ce pairs at 4.06 Å.", "No state is clearly lower than this one, of those found from five collinear starts. The list's distances and energies, per Ce, are from rougher runs with fewer k-points, on the structure relaxed from parallel spins. With the two compared states relaxed and with the full k-points, this state lies 75 meV per Ce below parallel spins. The list leaves out the state without moments, which lies at +236.", "In our runs on such 4f spins, the parallel order and the best opposed one mostly lie within a few meV, so a difference this large probably comes from another filling of the 4f orbitals. So the order is in doubt.", "The ground state's Fermi level lies less than 0.1 eV above a gap of about 0.7 eV, with 2 electrons between them for every 15 atoms, and less than 0.1 eV below a gap of about 0.6 eV, with 1 hole between them for every 15 atoms. It isn't a half-metal: the minority spin has a gap of 0.65 eV, but the bands that touch have opposite spins."]}}